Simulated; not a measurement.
{"formula": "BaWO4", "space_group": "I4_1/a", "property": "point defect", "of": {"defect": "Ta on W's site"}, "method": {"name": "r²SCAN supercell at one k-point, searched from several starting structures in PBEsol, relaxed in VASP, given its energies by single points in our DFT code, corrected for its size, and set against HSE06's band edges", "program": "VASP 6.6.1 for the supercells' structures, with our DFT code for their energies, our DFT code for the band edges and the permittivity, and pydefect 0.10.1 for the correction", "known_error": "Twenty-four acceptors' levels were 0.26 eV from measured ones on average, and mostly too deep, and localised holes were up to 0.8 eV too deep; formation energies were 0.5 eV off for Schottky and Frenkel pairs, nearly all in halides, and a like calculation of neutral oxygen vacancies was 0.8 eV off. All those tests but the oxygen vacancies' had VASP's energies for the supercells, and not our DFT code's. The cells weren't relaxed again in our DFT code, which would usually change the energies only slightly. A capture's relaxation and emission peak are more sensitive to that."}, "notes": ["Charges from +3 to −1 were calculated, in a supercell of 60 atoms whose images lie 10.9 Å apart. There, at one mean-value k-point, away from Γ, VASP relaxed 18 defect structures with PBEsol, and then, with r²SCAN, the best at each charge that the defect held. A relaxation stops, often at its first step in the second functional, once it is predicted to gain under 4 meV more in the first or 8 meV in the second, and that gain is counted. One that runs out of steps may have up to 50 meV left. The size correction (after Kumagai and Oba) uses a static permittivity of 7.6 to 9.2 by axis.", "Where Ta has a partly filled d or f shell, its levels are less sure, since r²SCAN misplaces such a shell.", "The remaining notes are on the crystal's structure and ground state.", "In a wide-gap oxide of Ti, V, Nb, Ta, Mo or W, the gap in r²SCAN is typically 0 to 15% below the measured edge of absorption, by our tests."], "caution": "Some of these results are doubtful; see the notes after them.", "values": {"host_band_gap_eV": 6.32, "stable_charges": [1, 0, -1], "further_charges_may_be_stable": true, "transition_levels": [{"charges": "+1/0", "above_valence_band_eV": null, "below_conduction_band_eV": null}, {"charges": "0/-1", "above_valence_band_eV": 1.85, "below_conduction_band_eV": 4.47, "kind": "hole localised at the defect"}], "formation_energy_with_fermi_level_at_valence_band_top_eV": {"+1": null, "0": 2.07, "-1": 3.92}, "formation_energy_with_fermi_level_in_mid_gap_eV": 0.76, "growth_for_these_energies": {"favours_the_defect": "most", "chemical_potentials_from_elements_at_0_K_eV": {"Ta": -8.61, "W": -7.13}, "in_equilibrium_with": ["O₂ gas at 1000 K and 1 bar", "solid BaTa₂O₆ (structure by analogy)", "solid Ba₅Ta₄O₁₅ from the Materials Project"]}, "unpaired_electrons": {"+1": null, "0": 1, "-1": 0}, "capture_of_a_carrier": {"charge_before": 0, "captures": "electron", "zero_phonon_line_eV": 4.47, "relaxation_energy_eV": 0.99, "mean_phonon_energy_meV": 53, "huang_rhys_factor": 18.6, "classical_barrier_to_nonradiative_capture_eV": 3.04, "emission_peak_if_radiative_eV": 3.47, "emission_width_at_300_K_eV": 0.62}}, "structure": {"origin_choice": 2, "cell": {"a": 5.643, "c": 12.684}, "sites": [["Ba", "4a", 0, 0.25, 0.125], ["W", "4b", 0, 0.25, 0.625], ["O", "16f", 0.125, 0.0196, 0.7036]], "relaxed_in": "r²SCAN", "starting_structure": "a calculated one from the Materials Project"}, "ground_state": {"method": "r²SCAN", "program": "our DFT code", "energy_above_hull_meV_per_atom": 0, "magnetic_order": "none"}, "notes_on_the_results": {"notes": ["Aligned by the mean electrostatic potential, HSE06's valence-band top lies 0.71 eV below r²SCAN's, and its conduction-band bottom 0.42 eV above r²SCAN's, whose gap is 5.19 eV with the supercell's settings. These values leave out spin–orbit coupling, which narrows the ground state's gap by 0.05 eV. Unless it is said below, a deep level stays put while those edges move, so its depth changes by that edge's shift.", "The formation energies and levels are from single points in our DFT code with r²SCAN, at the same k-point, on the structures that VASP relaxed: the perfect cell's and the defect's at charges of +3, +2, +1, 0 and −1, and also as the trapped hole distorts it. The elements' energies are our DFT code's too, as the chemical potentials are. The structures, the spins, the orbitals that decide which states count and the relaxation that follows a capture are VASP's. So are r²SCAN's own gap and band edges above, and the energy by which the perfect crystal traps a carrier, which therefore compares only roughly with the energies here.", "The level (+1/0) isn't settled, since if the localised hole comes out too deep, it comes out too near the valence band. At the level (0/−1) the hole is localised on a single O (one with 2 Ba and 1 Ta neighbours). Its energy is taken from the orbital that it empties, in the distorted cell with that orbital filled, since r²SCAN would spread it out, and moves with the valence-band top from r²SCAN to HSE06.", "At a charge of −1, it has 4 O at 1.86 Å, where W had 4 O at 1.78 Å. At a charge of +1, it has 5 O at 1.80 to 2.04 Å, where W had 4 O at 1.78 Å, and lies 0.8 Å off the site, and one O atom has moved 1.5 Å off its site. At a charge of +2, with one unpaired electron and 70% of the atoms' spin on two O, it has 5 O at 1.78 to 2.09 Å, where W had 4 O at 1.78 Å, and lies 0.9 Å off the site, and one O atom has moved 1.6 Å off its site. At a charge of 0 the defect has the localised hole. 69% of its orbital is on one O, with 17% on another O nearby. The first O's bond to Ta, of 1.86 Å, lengthens by 0.08 Å, and its 2 bonds to Ba, of 2.67 Å, lengthen by 0.14 Å.", "At a charge of 0 the defect can capture an electron from the conduction-band bottom, which frees 4.47 eV. The atoms then move, by 3.8 amu^½ Å in mass-weighted distance, and give 0.99 eV to phonons, so the emission peaks at 3.47 eV. Of that relaxation, 0.41 eV is the correction for the cell's size, mostly for the ions' polarisation beyond it. The motion and its forces are only those within the cell. By the forces that set off that motion, the phonons' mean energy is 53 meV, and so the Huang–Rhys factor is 19. That makes the band 0.54 eV wide at half its height in the cold, and 0.62 eV at 300 K. The two states' parabolas cross 3.0 eV up, which is the classical barrier to capture without light. Any error in HSE06's gap passes into these energies. Stiff modes rule the phonons' mean energy, so the Huang–Rhys factor is a lower bound. The electron is taken from its band's edge, though by this method it first traps itself in this crystal, by 1.01 eV, which would lower the zero-phonon line by as much. In our tests in GaN, this method's emission peaks were 0.15 to 0.9 eV too low.", "At a charge of +2 the last hole lies on the host, is repelled by the defect, and is bound by less than the valence-band top moves from r²SCAN to HSE06, so that charge isn't counted. By this method a hole also traps itself in the perfect crystal, by 0.60 eV, so no more than the rest of its depth binds it to the defect. Whether a charge more positive than +1 is stable isn't known, since that turns on an energy that this method can't give.", "O₂ is taken as no richer than at 1000 K and 1 bar, and all else is at 0 K. With the Fermi level less than 2.40 eV below the conduction-band bottom its energy is below zero, so it would form until it had pushed the Fermi level back.", "The charge 0 may not be stable, since its hole moves with a band edge that may lie far beyond HSE06's. This Ta has no valence electron left to give once the defect's charge is −1, so at +1 the further holes are on the host's atoms, some of which may have formed a new bond. Only the nearest neighbours are listed, so longer bonds may be left out. In such a compound of W, HSE06's gap may be too wide as well as too narrow, and the levels' depths err with it. The edges' error also passes into the formation energies of charged states, and of those with a shallow or localised carrier.", "With two or more holes, this defect may have a lower structure than the search found, since two O atoms can then bond, and not every pair was tried. So the values that this is likeliest to change aren't given, and the others are for the structures that were found."]}, "run_times": {"this_property": ["Our DFT code, r²SCAN single point, 8 runs: from 6 s (12 atoms, 4×4×4 k-mesh) to 27 s (60 atoms, 1 k-point, spin-polarised) on 4 vCPUs, summing to 2.4 min.", "Our DFT code, HSE06 single point with band energies (12 atoms, 32 k-points, bands at 3 k-points): 44 s on 16 vCPUs (AMD EPYC).", "Our DFT code, r²SCAN single point with band energies, 2 runs (12 atoms, 5×5×5 k-mesh): 7 s (bands at 4 k-points) and 10 s (bands at 15 k-points) on 4 vCPUs.", "Our DFT code, r²SCAN DFPT Γ-point phonons, permittivity and Born charges with their ground state (12 atoms, 4×4×4 k-mesh, further k-points of its own for the field's response): 21 s on 16 vCPUs (AMD EPYC).", "pydefect, finite-size charge corrections, 25 runs: 2 to 3 s each on 4 vCPUs (AMD EPYC), summing to 69 s.", "Its runs, timed or not, include those on the perfect crystal, and any on an element, but not those behind its hull of competing phases."]}}